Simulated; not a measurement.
{"formula": "C14H17NO2", "space_group": "P2_1", "property": "electric field gradients and quadrupole couplings", "method": {"name": "r²SCAN+rVV10", "program": "dft", "known_error": "In our tests on 74 crystals, 83 quadrupole couplings of various elements lay typically 10% from the measured ones, and within 25% four times in five, though small ones can be far off."}, "notes": ["The gradients are for atoms at rest. Vzz is the tensor's principal value of largest size. A coupling is the size of eQVzz/h, for the isotope's tabulated quadrupole moment Q (Stone, IAEA, INDC(NDS)-0833, 2021). A site's number counts its element's sites in the structure's order.", "Our tests had no ²H, and no ¹⁴N in a molecule. Where water or a CH₃, NH₃ or NH₄ group turns, a measured coupling is an average, and can be far smaller.", "The remaining notes are on the crystal's structure and ground state.", "In a crystal of molecules, the gap in r²SCAN+rVV10 was typically 35 to 45% narrower than by G₀W₀ in our tests."], "caution": "Some of these results are doubtful; see the notes after them.", "values": {"sites": {"C1": {"Vzz_1e21_V_per_m2": 3.22, "asymmetry": 0.01}, "C2": {"Vzz_1e21_V_per_m2": 2.71, "asymmetry": 0.47}, "C3": {"Vzz_1e21_V_per_m2": 2.64, "asymmetry": 0.17}, "C4": {"Vzz_1e21_V_per_m2": 2.55, "asymmetry": 0.24}, "C5": {"Vzz_1e21_V_per_m2": 2.78, "asymmetry": 0.21}, "C6": {"Vzz_1e21_V_per_m2": 2.68, "asymmetry": 0.25}, "C7": {"Vzz_1e21_V_per_m2": 3.06, "asymmetry": 0.13}, "C8": {"Vzz_1e21_V_per_m2": 3.54, "asymmetry": 0.62}, "C9": {"Vzz_1e21_V_per_m2": 3.9, "asymmetry": 0.51}, "C10": {"Vzz_1e21_V_per_m2": 0.85, "asymmetry": 0.75}, "C11": {"Vzz_1e21_V_per_m2": 0.56, "asymmetry": 0.16}, "C12": {"Vzz_1e21_V_per_m2": -0.86, "asymmetry": 0.66}, "C13": {"Vzz_1e21_V_per_m2": -0.62, "asymmetry": 0.71}, "C14": {"Vzz_1e21_V_per_m2": -3.46, "asymmetry": 0.97}, "H1": {"Vzz_1e21_V_per_m2": 2.79, "asymmetry": 0.06, "isotope": "2H", "quadrupole_coupling_size_MHz": 0.193, "highest_NQR_line_MHz": 0.148}, "H2": {"Vzz_1e21_V_per_m2": 2.63, "asymmetry": 0.07, "isotope": "2H", "quadrupole_coupling_size_MHz": 0.182, "highest_NQR_line_MHz": 0.14}, "H3": {"Vzz_1e21_V_per_m2": 2.91, "asymmetry": 0.07, "isotope": "2H", "quadrupole_coupling_size_MHz": 0.201, "highest_NQR_line_MHz": 0.154}, "H4": {"Vzz_1e21_V_per_m2": 2.93, "asymmetry": 0.06, "isotope": "2H", "quadrupole_coupling_size_MHz": 0.202, "highest_NQR_line_MHz": 0.155}, "H5": {"Vzz_1e21_V_per_m2": 2.61, "asymmetry": 0.07, "isotope": "2H", "quadrupole_coupling_size_MHz": 0.181, "highest_NQR_line_MHz": 0.139}, "H6": {"Vzz_1e21_V_per_m2": 2.77, "asymmetry": 0.02, "isotope": "2H", "quadrupole_coupling_size_MHz": 0.192, "highest_NQR_line_MHz": 0.145}, "H7": {"Vzz_1e21_V_per_m2": 2.95, "asymmetry": 0.06, "isotope": "2H", "quadrupole_coupling_size_MHz": 0.204, "highest_NQR_line_MHz": 0.156}, "H8": {"Vzz_1e21_V_per_m2": 2.6, "asymmetry": 0.06, "isotope": "2H", "quadrupole_coupling_size_MHz": 0.179, "highest_NQR_line_MHz": 0.137}, "H9": {"Vzz_1e21_V_per_m2": 2.7, "asymmetry": 0.01, "isotope": "2H", "quadrupole_coupling_size_MHz": 0.187, "highest_NQR_line_MHz": 0.14}, "H10": {"Vzz_1e21_V_per_m2": 2.87, "asymmetry": 0.06, "isotope": "2H", "quadrupole_coupling_size_MHz": 0.198, "highest_NQR_line_MHz": 0.152}, "H11": {"Vzz_1e21_V_per_m2": 2.76, "asymmetry": 0.02, "isotope": "2H", "quadrupole_coupling_size_MHz": 0.191, "highest_NQR_line_MHz": 0.144}, "H12": {"Vzz_1e21_V_per_m2": 2.61, "asymmetry": 0.01, "isotope": "2H", "quadrupole_coupling_size_MHz": 0.18, "highest_NQR_line_MHz": 0.136}, "H13": {"Vzz_1e21_V_per_m2": 2.8, "asymmetry": 0.04, "isotope": "2H", "quadrupole_coupling_size_MHz": 0.193, "highest_NQR_line_MHz": 0.147}, "H14": {"Vzz_1e21_V_per_m2": 2.69, "asymmetry": 0.02, "isotope": "2H", "quadrupole_coupling_size_MHz": 0.186, "highest_NQR_line_MHz": 0.14}, "H15": {"Vzz_1e21_V_per_m2": 2.82, "asymmetry": 0.03, "isotope": "2H", "quadrupole_coupling_size_MHz": 0.195, "highest_NQR_line_MHz": 0.148}, "H16": {"Vzz_1e21_V_per_m2": 2.67, "asymmetry": 0.01, "isotope": "2H", "quadrupole_coupling_size_MHz": 0.185, "highest_NQR_line_MHz": 0.139}, "H17": {"Vzz_1e21_V_per_m2": 2.5, "asymmetry": 0.03, "isotope": "2H", "quadrupole_coupling_size_MHz": 0.173, "highest_NQR_line_MHz": 0.131}, "O1": {"Vzz_1e21_V_per_m2": -14.9, "asymmetry": 0.21, "isotope": "17O", "quadrupole_coupling_size_MHz": 9.23, "highest_NQR_line_MHz": 2.74}, "O2": {"Vzz_1e21_V_per_m2": -18.9, "asymmetry": 0.79, "isotope": "17O", "quadrupole_coupling_size_MHz": 11.7, "highest_NQR_line_MHz": 3.21}, "N": {"Vzz_1e21_V_per_m2": -8.6, "asymmetry": 0.13, "Vzz_axis": "at 85° to its shortest bond (to C)", "isotope": "14N", "quadrupole_coupling_size_MHz": 4.25, "highest_NQR_line_MHz": 3.32}}}, "structure": {"cell": {"a": 7.388, "b": 8.125, "c": 10.024, "beta": 106.43}, "sites": [["C", "2a", 0.0236, 0, 0.0614], ["C", "2a", 0.0227, 0.5725, 0.7169], ["C", "2a", 0.0774, 0.5824, 0.8614], ["C", "2a", 0.133, 0.9765, 0.3497], ["C", "2a", 0.13, 0.6569, 0.6295], ["C", "2a", 0.1788, 0.9046, 0.129], ["C", "2a", 0.2329, 0.8918, 0.2732], ["C", "2a", 0.2202, 0.9319, 0.7278], ["C", "2a", 0.2543, 0.5363, 0.5749], ["C", "2a", 0.3441, 0.1784, 0.8763], ["C", "2a", 0.3753, 0.0617, 0.766], ["C", "2a", 0.4119, 0.3645, 0.308], ["C", "2a", 0.4267, 0.4882, 0.1975], ["C", "2a", 0.4578, 0.7237, 0.6936], ["H", "2a", 0.0166, 0.51, 0.0512], ["H", "2a", 0.0299, 0.7183, 0.5418], ["H", "2a", 0.1774, 0.9692, 0.4624], ["H", "2a", 0.1993, 0.6562, 0.913], ["H", "2a", 0.183, 0.4903, 0.4716], ["H", "2a", 0.1993, 0.2238, 0.8484], ["H", "2a", 0.2574, 0.8409, 0.0685], ["H", "2a", 0.2988, 0.4338, 0.6487], ["H", "2a", 0.2678, 0.3194, 0.2902], ["H", "2a", 0.3531, 0.8173, 0.3275], ["H", "2a", 0.3226, 0.5857, 0.1894], ["H", "2a", 0.3544, 0.1317, 0.6686], ["H", "2a", 0.3722, 0.1163, 0.9769], ["H", "2a", 0.3938, 0.4285, 0.0953], ["H", "2a", 0.4389, 0.284, 0.8883], ["H", "2a", 0.4565, 0.4226, 0.4106], ["H", "2a", 0.4818, 0.1407, 0.218], ["O", "2a", 0.0542, 0.9661, 0.7165], ["O", "2a", 0.4144, 0.6308, 0.5695], ["N", "2a", 0.2709, 0.7776, 0.7014]], "relaxed_in": "r²SCAN+rVV10", "starting_structure": "a measured one from the Crystallography Open Database"}, "ground_state": {"method": "r²SCAN+rVV10", "program": "dft", "energy_above_hull_meV_per_atom": 150, "magnetic_order": "none"}, "notes_on_the_results": {"notes": ["Among the atoms of N, Vzz lies along 2 different directions.", "By Löwdin's projections, N's p orbital along the axis of Vzz holds 1.60 electrons, and the two across it 1.18 each on average. These counts move charge from anions to cations, so they compare only between sites with like neighbours, and to about 0.03 electron. In our tests such counts followed large changes of a gradient, but not always those of about 10%.", "Where the asymmetry is near 1, Vzz's sign and axis say little.", "The remaining notes are on the crystal's structure and ground state.", "Its volume ends 8% smaller than in the measured structure from which it began. The calculation leaves out thermal and zero-point expansion."]}, "run_times": {"this_property": ["r²SCAN+rVV10 single point with electric field gradients (68 atoms, 72 k-points): 42 s on 16 vCPUs (Intel Xeon).", "r²SCAN+rVV10 single point (68 atoms, 72 k-points): 70 s on 16 vCPUs (Intel Xeon).", "Together these used 30 vCPU-minutes."]}}